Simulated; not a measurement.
{"formula": "LuAl2", "space_group": "Fd-3m", "property": "the formation energy and the cohesive energy", "method": {"name": "the RPA on formation and cohesion, starting from the crystal as relaxed in r²SCAN", "program": "VASP 6.6.1", "as_run": ["VASP calculated the energy by the RPA, with exact exchange, on r²SCAN's orbitals, for the structure that r²SCAN relaxed, and moved no atom."], "by_quantity": ["formation energy, cohesive energy: RPA"], "in_general": "Exact exchange plus correlation in the random-phase approximation (RPA), on r²SCAN's orbitals, for the relaxed crystal, its elements and most free atoms, without vibrations. It takes metals and magnets. In our tests it missed 41 measured formation enthalpies by 0.05 eV per atom on average, and r²SCAN by 0.07. Twelve light insulators' cohesive energies were 0.1 to 0.4 eV per atom below the measurements in Goldzak et al. (2022). VASP gives the exchange and correlation energies. In a second check, our DFT code repeats them for the crystal and most elements, but no free atom. Our own scripts combine and extrapolate runs with several cutoffs, k-meshes, boxes and frozen cores.", "caveats": ["The error is judged from the changes with the k-mesh and from tests against a second program. The cohesive energy's error also has an allowance for the free atoms, which is largest, and partly a guess, for an open d shell. Both errors leave out the RPA's own error.", "The RPA's orbitals, r²SCAN's and not PBEsol's, were chosen here partly because they matched measured energies and volumes slightly better, in tests that may have included this crystal."]}, "notes": ["VASP calculated the energy by the RPA, with exact exchange, on r²SCAN's orbitals, for the structure that r²SCAN relaxed, and moved no atom.", "The exact exchange has a correction for the frozen outer core of Al, from separate runs with and without those shells in the valence.", "The error is judged from the changes with the k-mesh and from tests against a second program. The cohesive energy's error also has an allowance for the free atoms, which is largest, and partly a guess, for an open d shell. Both errors leave out the RPA's own error. The calculations went as far as 64 k-points for LuAl₂, with reduced cutoffs on the finest mesh."], "caution": "Some of these results are doubtful; see the notes after them.", "structure": {"origin_choice": 2, "cell": {"a": 7.703}, "sites": [["Lu", "8a", 0.125, 0.125, 0.125], ["Al", "16d", 0.5, 0.5, 0.5]], "relaxed_in": "r²SCAN", "starting_structure": "a calculated one from the Materials Project"}, "values": {"formation_energy_by_the_RPA_in_eV_per_atom": -0.48, "cohesive_energy_by_the_RPA_in_eV_per_atom": 3.98}, "notes_on_the_results": {"notes": ["Formation energy by the RPA: −0.48 ± 0.14 eV per atom, from hcp Lu (space group P6_3/mmc) and fcc Al (space group Fm-3m), whose energies were found beforehand. VASP has no atomic dataset made for the empty states of Lu, and the error has a rough allowance for that. In our tests VASP's RPA bound LuS 0.27 eV per atom more weakly than is measured, where r²SCAN missed by 0.09, and it bound LuN and LuH₂ 0.13 and 0.08 more weakly than our DFT code's did. Solid Lu and Al are as r²SCAN+rVV10 relaxed them.", "r²SCAN itself gives a formation energy of −0.543 eV per atom. From the RPA's forms of the elements, without the false moments that it gives metallic Lu, it would give about −0.55.", "Cohesive energy by the RPA: 3.98 ± 0.17 eV per atom, from free atoms, without zero-point motion. For comparison, it gives 4.1 ± 0.5 for hcp Lu and 3.22 for fcc Al, in eV per atom.", "r²SCAN itself gives a cohesive energy of 4.38 eV per atom. All of these leave out spin–orbit coupling, which lowers a free atom of Lu, whose shell is open. That alone would make a measured cohesive energy lower."], "on_the_method": {"caveats": ["VASP has no atomic dataset made for the empty states of Lu, and the error has a rough allowance for that. In our tests VASP's RPA bound LuS 0.27 eV per atom more weakly than is measured, where r²SCAN missed by 0.09, and it bound LuN and LuH₂ 0.13 and 0.08 more weakly than our DFT code's did."], "uncertainty_of_the_calculation": {"formation energy": "0.14 eV per atom", "cohesive energy": "0.17 eV per atom"}}}, "run_times": {"this_calculation": ["Choice of k-meshes: 1 s on 4 vCPUs (AMD EPYC).", "VASP, r²SCAN ground state (6 atoms, 12×12×12 k-mesh): 2.4 min on 16 vCPUs (AMD EPYC).", "VASP, RPA@r²SCAN total energy with its ground state (6 atoms, 3×3×3 k-mesh, 540 eV cutoff, all bands, 360 eV response cutoff): 60 min on 32 vCPUs (Intel Xeon).", "VASP, EXX@r²SCAN energy with its ground state, 2 runs (6 atoms, 3×3×3 k-mesh): 33 s to 2.5 min each on 16 vCPUs.", "VASP, RPA@r²SCAN total energy at reduced cutoffs with its ground state, 2 runs (6 atoms, 400 eV cutoff, bands to 196 eV, 134 eV response cutoff): 3.7 min (3×3×3 k-mesh) and 6.8 min (32 k-points) on 16 vCPUs (Intel Xeon).", "VASP, RPA@r²SCAN total energy at reduced cutoffs with its ground state (6 atoms, 4×4×4 k-mesh, 400 eV cutoff, bands to 196 eV, 134 eV response cutoff): 4.7 min on 32 vCPUs (AMD EPYC).", "Together these used 39 vCPU-hours."]}}